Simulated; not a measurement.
{"formula": "MoCrMn4", "space_group": "F-43m", "property": "electric field gradients and quadrupole couplings", "method": {"name": "r²SCAN", "program": "dft", "known_error": "In our tests on 74 crystals, none a known magnet or with a U, 83 quadrupole couplings lay typically 10% from the measured ones, but small ones can be far off, and in four salts with nearly degenerate d orbitals Fe's Mössbauer splittings were mostly 1.6 to 3 times too large."}, "notes": ["The gradients are for atoms at rest. Vzz is the tensor's principal value of largest size. A coupling is the size of eQVzz/h, for the isotope's tabulated quadrupole moment Q (Stone, IAEA, INDC(NDS)-0833, 2021).", "The remaining notes are on the crystal's structure and ground state.", "r²SCAN puts the magnetic metals Cr, Fe and Co too low in energy beside many of their compounds, so one that has been made can seem unstable, most of all where that element is among its competing phases.", "r²SCAN can give a metal moments that are too large, or that the real one lacks, and can choose the wrong order."], "caution": "Some of these results are doubtful; see the notes after them.", "values": {"sites": {"Mo": {"Vzz_1e21_V_per_m2": 0.77, "asymmetry": 0.21, "isotope": "95Mo", "quadrupole_coupling_size_MHz": 0.409, "highest_NQR_line_MHz": 0.122}, "Cr": {"Vzz_1e21_V_per_m2": 0.75, "asymmetry": 0.35, "isotope": "53Cr", "quadrupole_coupling_size_MHz": 2.72, "highest_NQR_line_MHz": 1.39}, "Mn": {"Vzz_1e21_V_per_m2": 1.53, "asymmetry": 0.83, "isotope": "55Mn", "quadrupole_coupling_size_MHz": 12.2, "highest_NQR_line_MHz": 3.33}}}, "structure": {"cell": {"a": 6.916}, "sites": [["Mo", "4a", 0, 0, 0], ["Cr", "4c", 0.25, 0.25, 0.25], ["Mn", "16e", 0.6246, 0.6246, 0.6246]], "relaxed_in": "r²SCAN", "starting_structure": "a calculated one from the Alexandria database"}, "ground_state": {"method": "r²SCAN", "program": "dft", "energy_above_hull_meV_per_atom": 227, "magnetic_order": "antiferromagnetic"}, "notes_on_the_results": {"notes": ["By Löwdin's projections, Mn's d orbitals hold 5.73 electrons, and dxy + dx²−y² − (dxz + dyz)/2 − dz² is +0.05, with z along the axis of Vzz. These counts move charge from anions to cations, so they compare only between sites with like neighbours, and to about 0.03 electron. A positive imbalance makes Vzz more positive, but uneven p orbitals, which aren't counted, often outweigh it.", "At Mo and Cr, a coarser mesh of k-points may change the gradient by up to a quarter, or by 0.04 × 10²¹ V/m² where it is small.", "The gradients are those of the magnetic state, whose order, uneven filling of the orbitals or slight distortion can give a site a gradient or an asymmetry that the structure's symmetry forbids. Where it makes a site's atoms differ, the largest is given. Vzz runs from −1.09 to +1.53 at Mn. An NQR line leaves out the hyperfine field of that order, which would split it.", "Where the asymmetry is near 1, Vzz's sign and axis say little.", "The remaining notes are on the crystal's structure and ground state.", "In its magnetic order, a distortion strains the crystal by up to 1.4% and shifts atoms by up to 0.09 Å, which is averaged out in the structure that is given."]}, "run_times": {"this_property": ["r²SCAN single point with electric field gradients, 2 runs (12 atoms, spin-polarised): 35 s (500 k-points) and 2.8 min (1,176 k-points) on 16 vCPUs.", "r²SCAN single point (12 atoms, 500 k-points, spin-polarised): 42 s on 16 vCPUs (AMD EPYC).", "Together these used 65 vCPU-minutes."]}}